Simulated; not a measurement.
{"formula": "LaMgBi2", "space_group": "P4/mmm", "property": "orbital make-up of the electronic states", "method": {"name": "r²SCAN+rVV10, with Löwdin's projections of the states", "program": "our DFT code", "known_error": "In our tests on 61 crystals, our DFT code and VASP agreed within 0.05 eV on a centre and 1 point on a share nine times in ten, but another choice of orbitals often changes a share by 10 to 60% of itself, and typically moves a centre by 0.1 eV, or by 0.3 for an early metal's d and 0.7 for a metal's p."}, "notes": ["Our DFT code projects the states on free atoms' orbitals, made orthogonal by Löwdin's method, and our own script averages over energy, so counts and shares are approximate.", "A shell's centre is the mean energy of the middle 80% of its filled states, over all its element's atoms, and its marks are the means around their 10% and 90% points. Its count includes its share of the bonds, so a formally empty shell has one too.", "Energies are from the Fermi level, and states are counted down to −12 eV, or −17 for La 5d, Bi 6s and Bi 6p. A shell may have gaps between its marks, so its centre is a mean and needn't be a level. Weight in a distant band can pull a mark far out, and the centre too.", "Densities of states are of both spins, and are converged to about 5%, except beside narrow peaks and in dips. Those at the Fermi level are averaged over about 0.1 eV, so beside a steep edge they take in its tail.", "The rest of the states lies in shells that aren't named, such as most elements' outer s, or in no orbital, as between the atoms. Most metals' empty p shells aren't projected on, so their neighbours' counts and shares take in part of that weight.", "The d shell of La is wide enough to take in part of the neighbours' states, so its weight in the filled states and at the Fermi level can be too high.", "The f shell of La is empty in the free atom, so its count is mixed in from other states, and its weight in the filled states and at the Fermi level depends much on the projection.", "These states are calculated without spin–orbit coupling, which would split Bi 6p."], "caution": "The crystal's structure or ground state is in some doubt; see the notes after the results.", "structure": {"cell": {"a": 5.167, "c": 4.373}, "sites": [["La", "1a", 0, 0, 0], ["Mg", "1c", 0.5, 0.5, 0], ["Bi", "2e", 0, 0.5, 0.5]], "relaxed_in": "r²SCAN+rVV10", "starting_structure": "a calculated one from the Alexandria database"}, "values": {"filled_shells": {"La 5d": {"electrons_per_atom": 2.4, "centre_eV": null, "lower_mark_eV": null, "upper_mark_eV": -0.4}, "La 4f": {"electrons_per_atom": 0.2, "centre_eV": -1.19, "lower_mark_eV": -4.0, "upper_mark_eV": -0.2}, "Bi 6s": {"electrons_per_atom": 1.7, "centre_eV": -10.96, "lower_mark_eV": -11.7, "upper_mark_eV": -8.0}, "Bi 6p": {"electrons_per_atom": 3.6, "centre_eV": -2.63, "lower_mark_eV": -4.4, "upper_mark_eV": -0.7}}, "states_at_the_fermi_level_per_eV_per_atom": 0.52, "mean_states_per_eV_per_atom_in_ranges_from_the_fermi_level": {"−1.5 to 0 eV": 0.5, "−0.3 to 0 eV": 0.49, "0 to 0.3 eV": 0.57, "0 to 1.5 eV": 0.55}, "shares_at_the_fermi_level_percent": {"Bi 6p": 45, "La 5d": 31, "La 4f": 7, "Bi 6s": 2, "the rest": 15}, "states_at_the_fermi_level_per_eV_per_atom_of_its_element": {"La 5d": 0.64, "La 4f": 0.15, "Bi 6s": 0.019, "Bi 6p": 0.47}}, "ground_state": {"method": "r²SCAN+rVV10", "program": "our DFT code", "energy_above_hull_meV_per_atom": 145, "magnetic_order": "none"}, "notes_on_the_results": {"notes": ["Part of La 5d lies far down, among the s bands, which pull its lower mark down to −8.2 eV, and can pull its centre too, which comes out at −2.49 eV, so neither is given as a value.", "Within 1.5 eV of the Fermi level the density of states, per eV and atom and averaged over about 0.1 eV, is highest (0.83) at the upper end of that range. Within 1.5 eV of the Fermi level it is lowest (0.43) at +1.20 eV.", "The remaining notes are on the crystal's structure and ground state.", "Another structure of this formula, one from Alexandria in space group P4/nmm, lies 97 meV per atom below the crystal."]}, "run_times": {"this_property": ["Our DFT code, r²SCAN+rVV10 single point with density of states (4 atoms, 392 k-points, 2,535-point k-mesh for the density of states): 32 s on 4 vCPUs (Intel Xeon)."]}}